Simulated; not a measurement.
{"about": "The threshold displacement energy is the least kinetic energy that one atom of a crystal has to be given for a defect to be left behind. It decides which ions and electrons damage the crystal in plasma etching, ion implantation and electron microscopy, and it depends strongly on the direction of the kick. This record gathers one atom's thresholds in all the directions that were calculated, each of which has a record of its own. Simulators of implantation and radiation damage take the mean over directions. The damage may be among any of the crystal's elements, and not only the struck one.", "case": "N, bonded to 4 B, in BN (zinc blende structure)", "method": "Born–Oppenheimer molecular dynamics in r²SCAN, in VASP (plane waves to 400 eV, the PAW files B_GW, N_GW_new, the Γ point alone, no spin, and Gaussian smearing of 0.1 eV), in a cell of 184 atoms at the lattice constants of r²SCAN. One atom of the relaxed crystal is given the kick, and our own velocity Verlet integrator moves the atoms on VASP's forces. Friction on the half of the atoms that lie farthest from the kick stands in for the rest of the crystal. A trajectory ends once every atom is back on a site of its own element, though not necessarily its first one, or once the damage has stopped changing. What is left is then relaxed, and counts as damage if an atom is still out of place and the cell lies over 0.5 eV above the perfect one. The kick is raised in strides of 20%, or more while no atom gets far, and the first stride that leaves damage is halved. Where an atom first went over 1.8 bonds and came back, at under two thirds of the threshold, the kicks 9.5% on either side are tried too.", "limits": "The nuclei are classical and start at rest, with no thermal or zero-point motion, which would blur the threshold. The electrons stay in their lowest state without spin, so excited states and doping play no part. The cell as a whole is neutral, though a vacancy and an interstitial in it can take opposite charges. Damage counts as lasting if it's still there at the end, however small the barrier to its healing, so much of it may not survive at room temperature. A stronger kick doesn't always leave more damage, and a narrow window of damage can be missed between the kicks that were tried, or below them.", "tests_of_the_method": "The cell's size, the friction and the rules for ending a trajectory were tested without DFT, on 180 thresholds in eight classical models of Si, diamond, SiC, GaN, CdTe, quartz and MgO, against longer runs in cells of about 4,000 atoms with no friction, and with the damage relaxed in both. Of the thresholds for any damage, 60% were the same and 86% within 20%, but 8% differed by over a factor of 1.5, and those for a vacancy and an interstitial did about as well. In the same models a search in steps of 9.5% found a lower window of damage in a tenth of the cases, a median 30% lower. The PAW files' errors at short range are from two free atoms' energy in r²SCAN, in VASP at 400 eV, less that with all electrons, in PySCF. Of 24 relaxed vacancy–interstitial pairs that were drawn at random (in Al2O3, AlN, GaAs, Ge, MgO, Si3N4, SiC, SiGe, SiO2), and run for 0.5 ps at about 250 K, 24 lasted. ", "lab_check": "In tetrahedral semiconductors this method passed its check against measurements. It sets r²SCAN's least threshold for a vacancy and an interstitial, over 10 to 16 directions, against one study's least threshold for each atom, as measured by irradiation with electrons: Si in Si, 10.4 against 12.9 eV (−19%, Loferski and Rappaport, Phys. Rev. 111, 432 (1958)); Ge in Ge, 9.52 against 14.5 eV (−34%, Loferski and Rappaport, Phys. Rev. 111, 432 (1958)); C in diamond, 31.1 against 35 eV (−11%, Phys. Rev. B 14, 3690 (1976)); C in SiC (3C), 18 against 21 eV (−14%, Limoge, C. R. Physique 9, 370 (2008)); As in GaAs, 10.4 against 10 eV (+4%, Barry et al., IEEE Trans. Nucl. Sci. 37, 1726 (1990)); P in InP, 10.4 against 8 eV (+30%, Massarani and Bourgoin, Phys. Rev. B 34, 2470 (1986)); Ga in GaN, 23.7 against 19 eV (+25%, IEEE Trans. Nucl. Sci. (2002)). The median error is 19%, against a pass mark of 25%. Of the 13 pairs whose measured values differ by a factor of 1.5 or more, 11 are in the right order, against a mark of 80%, and the error in their log ratios is 32% of those ratios' size, against a mark of 50%. Our rule for an empty site was changed after InP's first results had been seen. That is 7 of the 14 atoms that were planned, and the rest were left out for their cost and their little use in chips. Indium in InP wasn't among them, as its two measurements disagree (3 to 4 eV, and 6.7), but our 10.4 eV is at least 55% over both, and with 6.7 the pairs' order would just miss its mark. Our damage may be among any element and has to last only a picosecond or less, whereas a measurement is put down to one element, and sees only defects that last far longer.", "crystal_in_r²SCAN": {"name": "BN (zinc blende structure)", "axes_in_which_directions_are_indexed_Å": {"a": [3.609, 0.0, 0.0], "b": [0.0, 3.609, 0.0], "c": [0.0, 0.0, 3.609]}, "volume_per_atom_Å³": 5.88, "masses_Da": {"B": 10.81, "N": 14.01}, "shortest_distance_between_the_supercell's_images_Å": 11.1, "the_struck_atom's_bonds_Å": {"B": [1.56, 1.56, 1.56, 1.56]}, "the_struck_atom's_Bader_charge": -2.19, "mean_Bader_charges": {"B": 2.19, "N": -2.19}}, "threshold_in_r²SCAN_for_any_lasting_damage": {"least_found": {"eV": 28.4, "direction": "about 3° off [1 0 0], 52° from pointing at a bonded neighbour"}, "mean_over_random_directions": {"eV": 34.5, "standard_error_eV": 4.0, "standard_error_as_percent": 11, "directions": 6}}, "threshold_in_r²SCAN_for_a_vacancy_and_an_interstitial": {"least_found": {"eV": 28.4, "direction": "about 3° off [1 0 0], 52° from pointing at a bonded neighbour"}, "mean_over_random_directions": {"eV": 34.5, "standard_error_eV": 4.0, "standard_error_as_percent": 11, "directions": 6}}, "by_direction_in_r²SCAN": [{"direction": "about 3° off [1 0 0], 52° from pointing at a bonded neighbour", "unit_vector": [0.999, 0.005, -0.052], "for_any_lasting_damage_eV": 28.4, "for_a_vacancy_and_an_interstitial_eV": 28.4}, {"direction": "about 3° off [1 1 1], 68° from pointing at a bonded neighbour", "unit_vector": [0.613, 0.577, 0.539], "for_any_lasting_damage_eV": 31.1, "for_a_vacancy_and_an_interstitial_eV": 31.1}, {"direction": "about 3° off [−1 −1 −1], 3° from pointing at a bonded neighbour", "unit_vector": [-0.535, -0.607, -0.587], "for_any_lasting_damage_eV": 93.0, "for_a_vacancy_and_an_interstitial_eV": 93.0, "note": "The site that is emptied is one of B."}, {"direction": "about 3° off [1 1 0], 33° from pointing at a bonded neighbour", "unit_vector": [0.73, 0.683, -0.04], "for_any_lasting_damage_eV": 28.4, "for_a_vacancy_and_an_interstitial_eV": 28.4}, {"direction": "random direction 1, along [−0.2 −1 −0.57], 29° from pointing at a bonded neighbour", "unit_vector": [-0.171, -0.856, -0.489], "for_any_lasting_damage_eV": 34.2, "for_a_vacancy_and_an_interstitial_eV": 34.2}, {"direction": "random direction 2, along [−0.08 −1 −0.75], 33° from pointing at a bonded neighbour", "unit_vector": [-0.061, -0.8, -0.597], "for_any_lasting_damage_eV": 31.1, "for_a_vacancy_and_an_interstitial_eV": 31.1}, {"direction": "random direction 3, along [0.32 −0.48 1], 26° from pointing at a bonded neighbour", "unit_vector": [0.275, -0.418, 0.866], "for_any_lasting_damage_eV": 53.8, "for_a_vacancy_and_an_interstitial_eV": 53.8}, {"direction": "random direction 4, along [1 0.08 0.09], 55° from pointing at a bonded neighbour", "unit_vector": [0.992, 0.084, 0.091], "for_any_lasting_damage_eV": 28.4, "for_a_vacancy_and_an_interstitial_eV": 28.4}, {"direction": "random direction 5, along [0.75 0.4 1], 54° from pointing at a bonded neighbour", "unit_vector": [0.57, 0.306, 0.762], "for_any_lasting_damage_eV": 31.1, "for_a_vacancy_and_an_interstitial_eV": 31.1}, {"direction": "random direction 6, along [0.17 −1 0.01], 48° from pointing at a bonded neighbour", "unit_vector": [0.166, -0.986, 0.014], "for_any_lasting_damage_eV": 28.4, "for_a_vacancy_and_an_interstitial_eV": 28.4}], "structures": {"about": "Lengths are in Å, positions are Cartesian, and atoms are counted from 0.", "primitive_cell": {"symbols": ["B", "N"], "cell": [[0.0, 1.8044, 1.8044], [1.8044, 0.0, 1.8044], [1.8044, 1.8044, 0.0]], "positions": [[0.0, 0.0, 0.0], [0.9022, 0.9022, 0.9022]]}, "struck_atom_of_the_primitive_cell": 1, "supercell_in_primitive_vectors": [[5, -2, -3], [3, 3, -2], [4, -2, 2]], "struck_atom_of_the_supercell": {"number": 1, "starts_at": [0.902, 0.902, 0.902]}}, "run_times": ["a leg of a r²SCAN trajectory in VASP, 82 runs (184 atoms): 424 to 3,776 s each on 32 vCPUs (AMD EPYC, Intel Xeon).", "r²SCAN relaxation after a trajectory, in VASP, 17 runs (184 atoms): 293 to 870 s each on 32 vCPUs (AMD EPYC, Intel Xeon)."]}